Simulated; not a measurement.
{"formula": "LiGeSe2", "space_group": "P-1", "property": "point defect", "of": {"defect": "Ge vacancy", "site": ["Ge", "2i", 0.0674, 0.616, 0.947]}, "method": {"name": "HSE06 supercell at one k-point, with the atoms held where r²SCAN left them after a search in PBEsol, and corrected for its size", "program": "VASP 6.6.1, with our DFT code for the band gap and the permittivities, and pydefect 0.10.1 for the correction"}, "notes": ["The remaining notes are on the crystal's structure and ground state.", "The gap in r²SCAN is typically 20 to 30% too narrow, by our tests."], "caution": "Some of these results are doubtful; see the notes after them.", "structure": {"cell": {"a": 6.873, "b": 8.739, "c": 10.722, "alpha": 74.21, "beta": 76.09, "gamma": 68.93}, "sites": [["Li", "1a", 0, 0, 0], ["Li", "1f", 0.5, 0, 0.5], ["Li", "2i", 0.0093, 0.3525, 0.6913], ["Li", "2i", 0.4697, 0.3136, 0.176], ["Ge", "2i", 0.0405, 0.0275, 0.2948], ["Ge", "2i", 0.0521, 0.742, 0.5962], ["Ge", "2i", 0.0674, 0.616, 0.947], ["Se", "2i", 0.231, 0.3289, 0.4197], ["Se", "2i", 0.2391, 0.1417, 0.0957], ["Se", "2i", 0.2438, 0.0181, 0.7482], ["Se", "2i", 0.2605, 0.6643, 0.0712], ["Se", "2i", 0.2735, 0.5305, 0.7441], ["Se", "2i", 0.2945, 0.7849, 0.3965]], "relaxed_in": "r²SCAN", "starting_structure": "a measured one from the Crystallography Open Database"}, "values": {"host_band_gap_eV": 2.06, "stable_charges": [2, 1, 0, -2], "further_charges_may_be_stable": true, "transition_levels": [{"charges": "+2/+1", "above_valence_band_eV": 0.44, "below_conduction_band_eV": 1.62}, {"charges": "+1/0", "above_valence_band_eV": 0.57, "below_conduction_band_eV": 1.49}, {"charges": "0/-2", "above_valence_band_eV": 1.34, "below_conduction_band_eV": 0.72}]}, "ground_state": {"method": "r²SCAN", "program": "our DFT code", "energy_above_hull_meV_per_atom": 0, "magnetic_order": "none"}, "notes_on_the_results": {"notes": ["Charges from +2 to −2 were calculated, in a supercell of 72 atoms whose images lie 11.8 Å apart. There, at one mean-value k-point, away from Γ, VASP relaxed 21 defect structures with PBEsol, and then, with r²SCAN, the best at each charge that the defect held. A relaxation stops, often at its first step in the second functional, once it is predicted to gain under 4 meV more in the first or 8 meV in the second, and that gain is counted. One that runs out of steps may have up to 50 meV left. The size correction (after Kumagai and Oba) uses a static permittivity of 11 to 22 by axis. Of three sites it is on the one that is lowest at a charge of 0, by 0.43 and 0.51 eV in PBEsol. Its other charges were started only there, and on another site its levels may differ.", "VASP then ran HSE06 on five of the defect's structures and on the perfect cell, with the atoms held. Those are the states that were stable in r²SCAN or might become so, and the hybrid hasn't tested any other charge. The valence-band top is the perfect cell's highest level, moved by r²SCAN's step from its k-point to the true top, and the gap of 2.1 eV is HSE06's by our DFT code.", "As the Fermi level rises through the gap, the defect's charge goes from +2 to +1, then 0, then −2. (+2/+1) lies 0.44 eV above the valence-band top and 1.62 eV below the conduction-band bottom. (+1/0) lies 0.57 eV above the valence-band top and 1.49 eV below the conduction-band bottom. (0/−2) lies 1.34 eV above the valence-band top and 0.72 eV below the conduction-band bottom. It takes more than one electron at once (negative U), and there the charge −1 lies 0.43 eV higher.", "Counting from the valence-band top, the study from r²SCAN's energies, in the same gap, has (+2/+1) at 0.36 eV; (+1/0) at 0.58 eV; (0/−2) at 1.25 eV.", "At a charge of 0, one Se atom nearby moves 2.2 Å, into the empty site, and then has 1 Se at 2.37 Å and 1 Ge at 2.38 Å. At a charge of +1, with one unpaired electron and 85% of the atoms' spin on two Se, one Se atom nearby moves 2.2 Å, into the empty site, and then has 1 Se at 2.37 Å and 1 Ge at 2.43 Å. At a charge of −2, its 3 nearest Se (at first 2.30 to 2.44 Å away) move by up to 0.5 Å outwards and 0.7 Å inwards, and its nearest Ge (at first 2.42 Å away) moves about 0.55 Å inwards, and one Ge and one Se have formed a bond of 2.35 Å. At a charge of +2, one Se atom nearby moves 2.2 Å, into the empty site, and then has 2 Se at 2.39 to 2.44 Å and 1 Ge at 2.57 Å.", "At a charge of +2 it has in effect become Se on Ge's site beside a vacancy of Se. No barrier to that change was calculated, so a plain vacancy may persist, with other levels. Only the nearest neighbours are listed, so longer bonds may be left out.", "The study in r²SCAN has these doubts, which the hybrid hasn't tested. Two or more of the vacancy's holes can bond the anions around it in many ways, and the search began from few of those. In our tests on cations' vacancies a wider one lowered some states by over 1 eV, and changed the stable charges of 25 of 38, mostly by adding a positive one low in the gap. So at the charges that hold that many holes the energy may be too high, and a stable charge or a level may be missing or wrong.", "The charge +1 is stable by only 0.06 eV, which is within this method's error, so it may not be stable at all. In the study in r²SCAN, the last hole at a charge of +2 is bound hardly more deeply, if at all, than one that traps itself in the perfect crystal, which gains 0.41 eV with its self-interaction avoided. So it may belong or pass to the host, and that charge may not be stable."], "on_the_method": {"known_error": "This sort of defect wasn't checked systematically, but donors' levels deeper than 0.1 eV were 0.3 eV from measured ones on average, and anion vacancies' 0.5 eV."}}, "run_times": {"this_property": ["Our DFT code, r²SCAN single point (24 atoms, 18 k-points): 18 s on 4 vCPUs (AMD EPYC).", "Our DFT code, HSE06 single point with band energies (24 atoms, 18 k-points, bands at 4 k-points): 3.5 min on 32 vCPUs (AMD EPYC).", "Our DFT code, r²SCAN single point with band energies (24 atoms, 48 k-points, bands at 4 k-points): 17 s on 16 vCPUs (AMD EPYC).", "Our DFT code, r²SCAN DFPT Γ-point phonons, permittivity and Born charges with their ground state (24 atoms, 30 k-points, further k-points of its own for the field's response): 5.2 min on 16 vCPUs (AMD EPYC).", "Our DFT code, r²SCAN DFPT Γ-point phonons with their ground state (24 atoms, 120 k-points): 8.8 min on 16 vCPUs (AMD EPYC).", "pydefect, finite-size charge corrections, 23 runs: 2 to 4 s each on 4 vCPUs, summing to 63 s.", "Its runs, timed or not, include those on the perfect crystal, and the semilocal search for the defect's structures."]}}